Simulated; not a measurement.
{"formula": "MnFe", "space_group": "Pmmn", "property": "magnetocrystalline anisotropy and orbital moments", "method": {"name": "r²SCAN with spin–orbit coupling, in the projected form, by second variation, summed by tetrahedra", "program": "dft", "known_error": "On 20 ferromagnetic metals in our tests, given their measured structures and orders, it had the measured easy direction for 16 and the anisotropy constant within a factor of two for 10, but another order can reverse its sign. r²SCAN has no unique form for spins that can tilt. On 60 random magnets with small cells, in the DFT code but with smearing, older PAW data and coarser k-meshes, the spin–orbit part in its multicollinear form, which we trust less, differed from the projected form's by a median of 21%, and had the other sign for 6. In the projected form, second variation came within 10% of self-consistent runs for 56 of the 58 of those that had both."}, "notes": ["These values belong to the calculated collinear order, which may well not be the real one, and another order would have others.", "In the calculated order, spins are opposed in all of the Mn–Mn pairs at 2.50 Å and in all of the Fe–Mn pairs at 2.53 Å. The real crystal's pattern can be another.", "The anisotropy is for 0 K, and includes the dipolar energy. We haven't tested the orbital moments against measurements.", "The remaining notes are on the crystal's structure and ground state.", "r²SCAN puts the magnetic metals Cr, Fe and Co too low in energy beside many of their compounds, so one that has been made can seem unstable, most of all where that element is among its competing phases.", "r²SCAN can give a metal moments that are too large, or that the real one lacks, and can choose the wrong order.", "r²SCAN's large moments on Mn made several metals' volumes over 5% too large in our tests."], "caution": "The crystal's structure or ground state is in some doubt; see the notes after the results.", "values": {"anisotropy_constant_MJ_per_m3": 0.054, "anisotropy_energy_meV_per_magnetic_atom": 0.0042, "easy_axis": "c", "hard_axis": "b", "direction_is_clear_of_the_k_point_error": true, "orbital_moments_μB": {"spins along c": {"Mn": 0.005, "Fe": 0.051}, "spins along a": {"Mn": 0.006, "Fe": 0.046}}}, "structure": {"origin_choice": 2, "cell": {"a": 3.023, "b": 3.972, "c": 4.188}, "sites": [["Mn", "2a", 0.25, 0.25, 0.02], ["Fe", "2b", 0.25, 0.75, 0.4942]], "relaxed_in": "r²SCAN", "starting_structure": "a calculated one from the Alexandria database"}, "ground_state": {"method": "r²SCAN", "program": "dft", "energy_above_hull_meV_per_atom": 48, "magnetic_order": "antiferromagnetic"}, "notes_on_the_results": {"notes": ["Spin–orbit coupling is added to the collinear state by second variation. In r²SCAN the spin moments within atomic spheres are Mn ±3.32, Fe ±2.76 μB. The magnetic atoms are taken to be those of Mn and Fe.", "The easiest direction is c. Spins along a cost 0.0042 meV per magnetic atom more, and along b, the hardest, 0.0919. The barrier between the first two is K = 0.054 MJ/m³, to within about 0.026 from the k-points and how they are summed.", "In meV per magnetic atom, the energy along a less that along c is made of +0.067 from spin–orbit coupling in second variation with smearing, +0.001 from removing the smearing and −0.064 from the dipolar fields between the atoms (without a sample's shape). Half the change in each element's spin–orbit energy is Mn −0.027, Fe +0.093. That splits what two elements cause together equally between them, and would add up to the first part if second order were exact.", "Orbital moments are means over a site's atoms, projected on orthogonalised (Löwdin) atomic orbitals, in second variation, and positive where parallel to the atom's spin.", "The dipolar part is summed over the spin density of the run without spin–orbit coupling. It leaves out each atom's field on itself, taking an atom to be all the points that lie nearest to it. With touching spheres as the atoms, it would be −0.062 meV per magnetic atom, in place of −0.064.", "In its projected form, r²SCAN sees the spin density only along the direction that is being tested, so a tilt of the spins away from that direction has no exchange field.", "The finest k-mesh has 3,456 points. The directions' energies are summed on it by tetrahedra, which have no smearing but converge more slowly with the k-mesh. The density, the spin and orbital moments and the elements' shares have a Gaussian smearing of 0.1 eV. The PAW data and the cutoff, of 561 eV, are the defaults of the DFT code.", "The remaining notes are on the crystal's structure and ground state.", "The crystal's relaxation moved far from the starting structure."]}, "run_times": {"this_property": ["r²SCAN single point (8 atoms, 432 k-points, spin-polarised): 16 s on 4 vCPUs (Intel Xeon).", "NumPy and SciPy, dipolar sum over the spin density: 3 s on 4 vCPUs (Intel Xeon).", "r²SCAN single point with force-theorem magnetic anisotropy, continued from the converged state (8 atoms, 432 k-points, 3,456-point k-mesh for the non-self-consistent bands, spin-polarised): 5.2 min on 4 vCPUs (Intel Xeon).", "Together these used 22 vCPU-minutes."]}}